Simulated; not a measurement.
{"formula": "Sr2Au7Bi", "space_group": "P-4m2", "property": "electric field gradients and quadrupole couplings", "method": {"name": "r²SCAN", "program": "dft", "known_error": "These runs use's own PAW data, which differ from the ground state's."}, "notes": ["Spin–orbit coupling is left out, which can move the gradients at and beside Au and Bi. In our tests it moved some heavy elements' by next to nothing, and Bi's in Bi₂Se₃ by over half."], "values": {"sites": {"Sr": {"Vzz_1e21_V_per_m2": 4.1, "asymmetry": 0.01, "isotope": "87Sr", "quadrupole_coupling_size_MHz": 30.2, "highest_NQR_line_MHz": 5.04}, "Au1": {"Vzz_1e21_V_per_m2": 12.5, "asymmetry": 0.0, "isotope": "197Au", "quadrupole_coupling_size_MHz": 166, "highest_NQR_line_MHz": 82.8}, "Au2": {"Vzz_1e21_V_per_m2": 10.9, "asymmetry": 0.0, "isotope": "197Au", "quadrupole_coupling_size_MHz": 144, "highest_NQR_line_MHz": 72.0}, "Au3": {"Vzz_1e21_V_per_m2": 2.81, "asymmetry": 0.0, "isotope": "197Au", "quadrupole_coupling_size_MHz": 37.2, "highest_NQR_line_MHz": 18.6}, "Au4": {"Vzz_1e21_V_per_m2": -27.3, "asymmetry": 0.26, "isotope": "197Au", "quadrupole_coupling_size_MHz": 361, "highest_NQR_line_MHz": 182}, "Au5": {"Vzz_1e21_V_per_m2": -27.4, "asymmetry": 0.04, "isotope": "197Au", "quadrupole_coupling_size_MHz": 363, "highest_NQR_line_MHz": 181}, "Bi": {"Vzz_1e21_V_per_m2": -35.3, "asymmetry": 0.0, "Vzz_axis": "along c", "isotope": "209Bi", "quadrupole_coupling_size_MHz": 360, "highest_NQR_line_MHz": 60.0}}}, "structure": {"cell": {"a": 4.314, "c": 12.81}, "sites": [["Sr", "2g", 0, 0.5, 0.233], ["Au", "1a", 0, 0, 0], ["Au", "1b", 0.5, 0.5, 0], ["Au", "1c", 0.5, 0.5, 0.5], ["Au", "2g", 0, 0.5, 0.6553], ["Au", "2g", 0, 0.5, 0.8616], ["Bi", "1d", 0, 0, 0.5]], "relaxed_in": "r²SCAN", "starting_structure": "a calculated one from the Alexandria database"}, "ground_state": {"method": "r²SCAN", "program": "dft", "energy_above_hull_meV_per_atom": 66, "magnetic_order": "none"}, "notes_on_the_results": {"notes": ["The gradients are for atoms at rest. Vzz is the tensor's principal value of largest size. A coupling is the size of eQVzz/h, for the isotope's tabulated quadrupole moment Q (Stone, IAEA, INDC(NDS)-0833, 2021, and for Bi arXiv:2503.19488). A site's number counts its element's sites in the structure's order.", "By Löwdin's projections in the DFT code, Bi's p orbital along the axis of Vzz holds 1.26 electrons, and the two across it 1.13 each on average. These counts move charge from anions to cations, so they compare only between sites with like neighbours, and to about 0.03 electron. In our tests an imbalance of under 0.2 electron followed the gradient poorly.", "The gradient at Au1, Au2, Au3, Au4 and Au5 is less sure than the known error says. Those of linear gold(I) were 11 to 38% too small, and those of square-planar gold(III) up to 1.9 mm/s off, most of all where the measured one is near zero.", "At Sr, Au1, Au2, Au3, Au4 and Au5, a coarser mesh of k-points may change the gradient by up to a quarter, or by 0.04 × 10²¹ V/m² where it is small."]}, "run_times": {"this_property": ["r²SCAN single point with electric field gradients (10 atoms, 1,800 k-points): 85 s on 4 vCPUs (Intel Xeon).", "r²SCAN single point with electric field gradients on a coarser k-mesh as a check (10 atoms, 768 k-points): 2.8 min on 4 vCPUs (Intel Xeon).", "r²SCAN single point (10 atoms, 384 k-points): 84 s on 4 vCPUs (Intel Xeon).", "Together these used 23 vCPU-minutes."]}}